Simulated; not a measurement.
{"series": "Knocking the modifier's own atom off bare W(110), along the normal (4 in the cell, or 4.7 per nm²)", "what_changes": "the modifier, and with it the site", "about": "These values are gathered from the members' own records, and the series may have further members that aren't given here. A pair of members is compared in the methods that have both. The methods disagree on it if two put it in opposite orders, each by more than any stated margin, and it's otherwise too close to tell if one is within that margin. Signs are counted likewise. A percentage is null where the mean size is within the margin. Agreement between methods doesn't show that they're right.", "quantities": [{"quantity": "the least kick that takes it off, in eV", "methods_and_checks": ["Molecular dynamics in r²SCAN in VASP, on few k-points, with each threshold found to within 3%. Where surfaces are compared, each has one site, chosen for its few bonds to the host, and beside a foreign atom if any is. It needn't be the easiest site. A group's atoms all get the same velocity, and the threshold for a recoil of just one of them could be quite different. A sample was searched again in other functionals. Three thresholds in r²SCAN were checked against electron-beam damage. A threshold's largest part is the energy to free an atom, which was checked by 24 elements' cohesive energies, without zero-point or spin–orbit terms. In r²SCAN those are a mean of 0.36 eV (6%) off, and the differences between elements 0.51 eV (25%), of which 94% have the right sign. The three thresholds meet the marks that were set beforehand, but those differences miss theirs, of 20%, so a comparison between elemental solids is rough."], "members": [{"member": "added Cl: Cl from atom 60, with 3 bonds to W", "r²SCAN": 4.33}, {"member": "added F: F from atom 61, with 2 bonds to W", "note": "Its own record lists doubts.", "r²SCAN": 5.53}, {"member": "added H: H from atom 63, with 3 bonds to W", "r²SCAN": 3.24}, {"member": "added O: O from atom 60, with 3 bonds to W", "r²SCAN": 7.57}]}, {"quantity": "the frozen removal energy, in eV", "methods_and_checks": ["In VASP, on few k-points. The energy to take the kicked atoms far away with every atom frozen, theirs and the slab's, as single points on the r²SCAN structure. The slab and the free atoms are each neutral, and each the lowest that a few starting spins led to. The other methods start from r²SCAN's electronic states, and only rVV10 has long-range dispersion. Nothing relaxes, so it's more than a desorption energy. It can't be measured."], "members": [{"member": "added Cl: Cl from atom 60, with 3 bonds to W", "r²SCAN": 4.26, "r²SCAN+rVV10": 4.45, "PBEsol": 4.59, "RPBE": 3.69}, {"member": "added F: F from atom 61, with 2 bonds to W", "note": "Its own record lists doubts.", "r²SCAN": 5.42, "r²SCAN+rVV10": 5.51, "PBEsol": 5.72, "RPBE": 4.95}, {"member": "added H: H from atom 63, with 3 bonds to W", "r²SCAN": 3.17, "r²SCAN+rVV10": 3.21, "PBEsol": 3.24, "RPBE": 2.89}, {"member": "added O: O from atom 60, with 3 bonds to W", "r²SCAN": 7.44, "r²SCAN+rVV10": 7.54, "PBEsol": 8.01, "RPBE": 6.92}], "agreement": {"margin": 0.1, "all methods": {"on_each_member's_sign": {"agree": 4, "disagree": 0}, "on_each_pair's_order": {"agree": 6, "disagree": 0}}, "r²SCAN+rVV10 against r²SCAN": {"on_each_member's_sign": {"agree": 4, "disagree": 0}, "on_each_pair's_order": {"agree": 6, "disagree": 0}, "mean_difference": 0.105, "mean_absolute_difference_as_percent_of_the_mean_size": 2.1, "mean_absolute_difference_in_changes_between_members_as_percent_of_their_mean_size": 3.3}, "PBEsol against r²SCAN": {"on_each_member's_sign": {"agree": 4, "disagree": 0}, "on_each_pair's_order": {"agree": 6, "disagree": 0}, "mean_difference": 0.317, "mean_absolute_difference_as_percent_of_the_mean_size": 6.3, "mean_absolute_difference_in_changes_between_members_as_percent_of_their_mean_size": 11.0}, "RPBE against r²SCAN": {"on_each_member's_sign": {"agree": 4, "disagree": 0}, "on_each_pair's_order": {"agree": 6, "disagree": 0}, "mean_difference": -0.46, "mean_absolute_difference_as_percent_of_the_mean_size": 9.1, "mean_absolute_difference_in_changes_between_members_as_percent_of_their_mean_size": 6.6}}}]}